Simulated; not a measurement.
{"what": "Modifying a surface, as before an etch: added I, on bare Ru(10-10)", "coverage": "2 I atoms in the cell, which is 2.2 per nm², or 1/4 for each (1×1) cell of the unreconstructed face", "series": "The coverage changes, through 1, 2, 4, 6, 8 and 12 in the cell.", "method": "Plane-wave PAW DFT in our DFT code, with a smooth cutoff centred on 570 eV, a shifted 3×4 mesh, a dipole correction, and Gaussian smearing of 0.2 eV, extrapolated to zero. Slabs and gases were relaxed in r²SCAN+rVV10. RPBE and rev-vdW-DF2 are single points on the r²SCAN+rVV10 structures and lattice, and of those only rev-vdW-DF2 has dispersion. The cell keeps the untreated lattice, so a modified layer can be strained. Energies have no zero-point, thermal or spin–orbit terms, and none is a barrier. Each slab's energy had a search for lower electronic states, spin-polarised ones included. Each gas is the lowest of a few shapes, in each functional's own lowest spin, which needn't be the measured ground state.", "starting_surface": "Ru₆₄, over 91.7 Å². The slab was cut from the bulk crystal, with 8 atomic layers. The lowest 2 are held at the bulk's places.", "search": "Basin hopping with short anneals, on the learned potentials PET-MAD-XS and PET-MAD-S (1.6), which have no spin, tried 8,918 structures, with the added atoms on the surface, in its bonds and beneath it. The lowest structures with other added elements were also tried here, first on a learned potential. The surface's own atoms could move, but none was added or lost. A structure didn't count if a molecule had come off, if two like added atoms had bonded, if one lay among the held atoms, or if it stood over 6 Å above the starting top. DFT calculated 15 of them and relaxed 11, with PET-MAD-S choosing the optimiser's steps. The lowest in this cell needn't be the real surface's form, nor one that it can reach.", "known_errors": "This kind's check against measurements passed for structures, and missed for energies and levels. In r²SCAN+rVV10, 25 bond lengths of adatoms on metals, Si and Ge were off by a mean 1.3% (0.03 Å), and the commonest site was right in all 30 layers, though for I on Ni(100) the lowest structure was a rebuilt one, and not the measured overlayer. It overbound H, O, Cl and I on metals by a mean 12% of the bond to the free atom (0.41 eV in 14 cases, against a mark of 8%), and by 28% in the four with a halogen. On those 14, rev-vdW-DF2 erred by 12% and RPBE by 5%. They take the lowest calculated coverage, which can be below the measured one. In r²SCAN+rVV10, eight changes of a work function, ionisation energy or electron affinity were off by a mean 38% (0.51 eV, against a mark of 25%), and 11 of 12 measured signs were right. The largest error was 87% (2.6 eV), for O on diamond, where the search found a rebuilt layer that the real surface needn't have. Against nine measured enthalpies of reactions among main-group gases, the bare electronic energies were off by a mean 2% (0.16 eV) in r²SCAN+rVV10, 8% in RPBE, 5% in rev-vdW-DF2 and 2% in HSE06. Against four of tungsten's fluorides, which also lack spin–orbit coupling, r²SCAN+rVV10 overbound by a mean 7% (0.9 eV). Removal energies haven't been checked against measurements, and aren't etch rates. They can jump by several eV between coverages, with how well the hole heals. Of about 1,600 whose remaining atoms another calculation also reached, a fifth were over 10% lower with the rest in its lowest known form. RPBE's removal energies can be far below the others'. In one test each on Si, TiN and HfO₂, relaxing the slabs in RPBE at its own volume raised them by 1, 5 and 19% (up to 0.65 eV), which closed under a fifth of that difference. A second search, twice as hard and from another seed, ended over 0.05 eV a cell above or below the first in 3 of 78 plain overlayers, and in 33 of 76 rebuilt layers. Those 33 differed by a median 3% of the mean reaction energy (0.04 eV), and four by over 10%. On the same structures and one k-point, VASP differed from our DFT code by a mean 0.7% in both 173 reaction energies (0.01 eV) and 100 removal energies (0.03 eV).", "doubts": ["Some of these results are doubtful; see the notes after them."], "lowest_structure_in_r²SCAN+rVV10": "The added atoms lie on the surface, and break none of its back bonds.", "reaction_energies_eV (negative is downhill)": [{"reaction": "1/2 I₂(g) → I(surface)", "mean_from_the_starting_surface": {"r²SCAN+rVV10": -2.64, "RPBE": -1.9, "rev-vdW-DF2": -2.44}, "methods_on_its_sign": "they agree", "mean_from_1_to_2_in_the_cell": {"r²SCAN+rVV10": -2.69, "RPBE": -1.89, "rev-vdW-DF2": -2.48}}, {"reaction": "I(g) → I(surface)", "mean_from_the_starting_surface": {"r²SCAN+rVV10": -3.68, "RPBE": -2.89, "rev-vdW-DF2": -3.56}, "methods_on_its_sign": "they agree"}, {"reaction": "HI(g) → I(surface) + 1/2 H₂(g)", "mean_from_the_starting_surface": {"r²SCAN+rVV10": -2.59, "RPBE": -1.86, "rev-vdW-DF2": -2.43}, "methods_on_its_sign": "they agree"}], "taking_off_an_atom": {"about": "The energy to take one atom of the surface into the gas, alone or with ligands from within 5 Å. PET-MAD-S ranked up to 12 unlike atoms that have enough within that reach, mostly with only their own and the nearest others, and DFT relaxed what the easiest of those left behind. That had no further search, so each value is an upper bound on its reaction's energy in this cell. A lone atom was taken from a modified site. Bonds and moves are net changes, since a like atom can drop into the hole. Only these products were tried.", "from_this_surface": [{"leaves_as": "Ru(g)", "its_unpaired_electrons_in_r²SCAN+rVV10": 4, "energy_eV": {"r²SCAN+rVV10": 7.83, "RPBE": 7.06, "rev-vdW-DF2": 8.25}, "methods_on_the_sign": "they agree", "bonds_cut": {"Ru–Ru": 8, "Ru–I": 1}, "net_bonds_gained_by_the_rest": {"Ru–I": 2}, "atoms_tried": 1, "largest_move_of_the_rest_Å": 1.9, "doubts": ["Some of these results are doubtful; see the notes after them."], "notes_on_the_results": {"doubts": ["It's magnetic in r²SCAN+rVV10 (13.3 μB over all atoms) but hardly or not at all in RPBE, so that may be r²SCAN's known excess of magnetism.", "In r²SCAN+rVV10 the program warned of: unconfirmed state.", "In RPBE the program warned of: unconfirmed state.", "In rev-vdW-DF2 the program warned of: unconfirmed state."]}}], "from_the_starting_surface": [{"leaves_as": "Ru(g)", "its_unpaired_electrons_in_r²SCAN+rVV10": 4, "energy_eV": {"r²SCAN+rVV10": 7.91, "RPBE": 6.92, "rev-vdW-DF2": 8.22}, "methods_on_the_sign": "they agree", "bonds_cut": {"Ru–Ru": 8}, "atoms_tried": 3, "largest_move_of_the_rest_Å": 0.07, "doubts": ["Some of these results are doubtful; see the notes after them."], "notes_on_the_results": {"doubts": ["It's magnetic in r²SCAN+rVV10 (13.0 μB over all atoms) but hardly or not at all in RPBE, so that may be r²SCAN's known excess of magnetism.", "In r²SCAN+rVV10 the program warned of: unconfirmed state.", "In RPBE the program warned of: unconfirmed state.", "In rev-vdW-DF2 the program warned of: unconfirmed state."]}}]}, "the_modified_layer": {"about": "All in r²SCAN+rVV10, as means over each group. For the surface's own atoms, two numbers are the values before and after the modification. Bonds are judged by distance. A back bond joins two of the starting surface's atoms, other than H and terminal groups, and counts as broken once it's 25% longer or another atom has gone into it. ICOHP (more negative for a stronger covalent bond, and not a bond energy) and the bond order ICOBI come from our DFT code's own, still provisional projection, and compare only between bonds of the same elements. Bader's charges are left out where their basins are in doubt. Löwdin's depend on the projection, and show only trends.", "added_atoms": [{"atoms": "2 I, bonded to 2 Ru", "height_over_those_Å": 2.3, "Bader_charge_e": -0.23, "Löwdin_charge_e": -0.08, "I–Ru": {"length_Å": 2.668, "ICOHP_eV": -2.3, "ICOBI": 0.42}}], "lowest_and_highest_added_atom_over_the_starting_top_Å": [2.33, 2.33], "mean_distance_to_the_nearest_like_added_atom_Å": {"I": 4.25}, "the_surface's_atoms": [{"atoms": "4 Ru, bonded to 1 I of the added atoms", "rise_Å": 0.03, "Bader_charge_e": [-0.04, 0.01], "change_of_Löwdin_charge_e": 0.01, "size_of_the_Hirshfeld_moment_μB": [0.75, 0.2], "back_bonds_an_atom": {"before": 8.0, "kept": 8.0}, "kept_back_bonds": {"to": "Ru", "length_Å": [2.627, 2.643], "ICOHP_eV": [-1.64, -1.57], "ICOBI": [0.386, 0.358]}}], "broken_back_bonds_in_the_cell": 0, "the_cell's_net_and_summed_absolute_moments_μB": {"before": [-0.0, 13.8], "after": [-0.0, 11.8], "note": "6.8 of that last sum lies on the held atoms at the slab's back, and not in the modified layer."}}, "levels_eV": {"work_function_before_and_after": {"r²SCAN+rVV10": [4.86, 4.82], "RPBE": [4.57, 4.55], "rev-vdW-DF2": [5.01, 4.88]}, "its_change": {"r²SCAN+rVV10": -0.04, "RPBE": -0.02, "rev-vdW-DF2": -0.13}}, "other_structures": {"others_that_r²SCAN+rVV10_relaxed_to_within_0.01_to_0.2_eV_a_cell": 5, "some_with_other_sites_or_bonds (which needn't be the next lowest)": [{"r²SCAN+rVV10_energy_above_this_one_eV_a_cell": 0.13, "added_atoms": "2 I bonded to 3 Ru. Broken bonds of the surface's own: 0."}]}, "structure": {"about": "Relaxed in r²SCAN+rVV10, in Cartesian Å, and without its 32 deepest atoms.", "cell": [[10.788, 0.0, 0.0], [0.0, 8.504, 0.0], [0.0, 0.0, 27.0]], "added": ["I 6.74 7.43 11.97", "I 6.74 3.18 11.97"], "others": ["Ru 5.39 3.19 9.67", "Ru 5.39 7.44 9.67", "Ru 8.09 3.19 9.67", "Ru 8.09 7.44 9.67", "Ru 2.68 3.19 9.64", "Ru 2.68 7.44 9.64", "Ru 0.02 3.19 9.64", "Ru 0.02 7.44 9.64", "Ru 1.35 1.06 8.96", "Ru 1.35 5.32 8.96", "Ru 4.05 1.06 8.95", "Ru 4.05 5.31 8.95", "Ru 9.44 1.06 8.95", "Ru 9.44 5.32 8.95", "Ru 6.74 5.31 8.93", "Ru 6.74 1.06 8.93", "Ru 6.74 3.19 7.44", "Ru 6.74 7.44 7.44", "Ru 1.35 3.19 7.43", "Ru 1.35 7.44 7.43", "Ru 4.03 3.19 7.41", "Ru 4.03 7.44 7.41", "Ru 9.46 3.19 7.41", "Ru 9.46 7.44 7.41", "Ru 5.40 1.06 6.66", "Ru 5.40 5.31 6.66", "Ru 8.09 1.06 6.66", "Ru 8.09 5.31 6.66", "Ru 2.70 1.06 6.65", "Ru 2.70 5.32 6.65", "Ru 10.79 1.06 6.65", "Ru 10.79 5.31 6.65"]}, "notes_on_the_results": {"doubts": ["It's magnetic in r²SCAN+rVV10 (11.8 μB over all atoms) but hardly or not at all in RPBE, so that may be r²SCAN's known excess of magnetism.", "Of the starting surface: It's magnetic in r²SCAN+rVV10 (13.8 μB over all atoms) but hardly or not at all in RPBE, so that may be r²SCAN's known excess of magnetism."]}, "run_times": ["r²SCAN+rVV10 relaxation of the starting surface in our DFT code, with other functionals' single points (64 atoms): 5,924 s on 16 vCPUs (AMD EPYC).", "r²SCAN+rVV10 relaxations of a gas in our DFT code, with other functionals' single points, 5 runs (1 to 2 atoms): 29 to 745 s each on 8 vCPUs (AMD EPYC).", "relaxations with the treatment undone, on the learned potential PET-MAD-S (1.6): 20 s on 32 vCPUs (Intel Xeon 6975P-C).", "r²SCAN+rVV10 relaxations of the surfaces that products leave behind, in our DFT code, with other functionals' single points, 2 runs (63 to 65 atoms): 2,002 to 2,034 s each on 32 vCPUs (AMD EPYC).", "basin hopping on the learned potentials PET-MAD-XS and PET-MAD-S (1.6), 2 runs (66 atoms): 450 to 563 s each on 16 vCPUs (AMD EPYC, Intel Xeon).", "r²SCAN+rVV10 relaxations of a coverage's candidates in our DFT code, with other functionals' single points (66 atoms): 8,953 s on 32 vCPUs (AMD EPYC).", "relaxations with a learned potential, and not DFT, 2 runs (66 atoms): 1 s each on one shared H100."]}